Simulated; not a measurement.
{"formula": "Sn3O4", "space_group": "P4_2/mbc", "property": "relaxed structure and formation energy", "method": {"name": "r²SCAN", "program": "our DFT code", "known_error": "On oxides and halides in our tests, it missed measured formation enthalpies by 0.07 eV per atom and volumes by 1% on average. Its competing phases and elements may have used any of our builds. Put on one zero, their energies agreed within 0.13 meV per atom in nine of ten, but about one magnetic run in fifty ended in another state."}, "notes": ["A learned potential took the relaxation's first steps, and DFT finished it. No distortion of lower symmetry was looked for, except any that an order of spins or orbitals brings, so the crystal may be unstable against one.", "The values with spin–orbit coupling rest on a further run, with no atom moved. All the others leave it out. In our tests on six compounds, our DFT code and VASP differed by 0.01 eV per atom on average in the coupling's effect on the formation energy.", "The hull is built from a list of measured and predicted phases of these elements, in the same method. Most of those were relaxed by a learned potential and then loosely by DFT, which in a few left the potential's cell as it was.", "A label such as Sn1 counts that element's sites, in the structure's order.", "The formation energy is relative to grey Sn and O₂ molecules.", "The gap in r²SCAN is typically 20 to 30% too narrow, by our tests."], "values": {"formation_energy_eV_per_atom": -1.565, "energy_above_hull_meV_per_atom": 38, "cohesive_energy_eV_per_atom": 4.59, "band_gap_eV": 1.85, "gap_is_direct": false, "least_direct_gap_eV": 1.94, "density_g_per_cm3": 5.95, "volume_Å3_per_atom": 16.74, "magnetic_order": "none", "formation_energy_with_spin_orbit_eV_per_atom": -1.554, "band_gap_with_spin_orbit_eV": 1.85, "least_direct_gap_with_spin_orbit_eV": 1.93, "dimensions_of_bonding": 3, "is_polar": false, "nearest_neighbours_Å": {"Sn–O": 2.07}, "neighbours": {"Sn1": "6 O (2 at 2.07 and 4 at 2.08 Å) [SnO₆ octahedron, angles 83 to 97°]", "Sn2": "4 O (2 at 2.13, 1 at 2.21 and 1 at 2.82 Å) [SnO₃ trigonal pyramid]", "O1": "3 Sn (1 at 2.07 and 2 at 2.13 Å)", "O2": "4 Sn (2 at 2.08, 1 at 2.21 and 1 at 2.82 Å)"}, "shortest_distances_of_other_pairs_Å": {"Sn–Sn": 3.11}, "lowest_mixture_of_other_formulas": [{"formula": "SnO2", "space_group": "P4_2/mnm", "share_of_atoms": 0.857, "formation_energy_eV_per_atom": -1.869, "structure_is_from": "the Materials Project"}, {"formula": "Sn", "share_of_atoms": 0.143}], "energy_above_that_mixture_meV_per_atom": 38}, "measured": ["Measured on Sn3O4 (phase not stated): band gap 2.9 eV (approximate value).", "Measured on Sn3O4 (phase not stated): optical gap 2.73 eV (microwave-hydrothermal flower-like microspheres)."], "structure": {"cell": {"a": 8.679, "c": 6.221}, "sites": [["Sn", "4d", 0, 0.5, 0.25], ["Sn", "8h", 0.1482, 0.1657, 0], ["O", "8g", 0.3314, 0.8314, 0.25], ["O", "8h", 0.1002, 0.6245, 0]], "relaxed_in": "r²SCAN", "before_relaxation": {"source": "a guess, made by putting other elements into another crystal's structure, and relaxing or resizing it with learned potentials", "space_group": "Pbam", "cell": {"a": 8.399, "b": 8.965, "c": 6.234}, "sites": [["Sn", "4e", 0, 0, 0.2494], ["Sn", "4g", 0.1574, 0.342, 0], ["Sn", "4h", 0.1387, 0.6726, 0.5], ["O", "4g", 0.1288, 0.0976, 0], ["O", "4h", 0.1052, 0.1186, 0.5], ["O", "8i", 0.17, 0.8324, 0.2501]]}}, "notes_on_the_results": {"notes": ["The crystal's relaxation began in space group Pbam with 28 atoms in the primitive cell, and ended within 0.03 Å of the higher symmetry of space group P4_2/mbc.", "Through its 6 O, Sn1 shares edges with 6 Sn, and corners with 4 Sn (Sn–O–Sn 120°). Through its 4 O, Sn2 shares edges with 2 Sn, and corners with 6 Sn (Sn–O–Sn 120 to 131°).", "Another structure of this formula, one built by analogy with a form of Pb₃O₄, in space group Pbam, is level with the crystal, and has nearly the same volume.", "The relaxed crystal is itself among the listed phases, one built by analogy with a form of Pb₃O₄.", "No moments survive from a start with parallel spins.", "The band gap is indirect, from M to Γ. The least direct gap lies at Γ."]}, "run_times": {"relaxation_and_ground_state": ["The learned potential PET-MAD, first guess at the structure, which DFT may not use (28 atoms): 15 s on 4 vCPUs (AMD EPYC).", "Our DFT code, r²SCAN single point, 2 runs (28 atoms): 14 s (16 k-points) and 25 s (24 k-points, spin-polarised) on 4 vCPUs (AMD EPYC).", "Our DFT code, r²SCAN relaxation, 3 runs (28 atoms): from 13 s (24 k-points, 5 steps) to 19 s (24 k-points, 6 steps) on 16 vCPUs (AMD EPYC), summing to 45 s.", "Our DFT code, r²SCAN single point with band energies, 2 runs (28 atoms, 24 k-points): 9 s (bands at 18 k-points) and 16 s (bands at 58 k-points) on 16 vCPUs (AMD EPYC).", "Our DFT code, r²SCAN+SOC single point with band energies, 2 runs (28 atoms, 16 k-points, bands at 13 k-points): 29 to 36 s each on 16 vCPUs (AMD EPYC).", "Together these used 40 vCPU-minutes."]}}